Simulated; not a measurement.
{"formula": "Ag7CuF12", "space_group": "P-1", "property": "a calculation that gave no result", "of": {"calculation": "a fit to the energies of spin orders", "settings": {"transition": "Curie"}}, "method": {"name": "a fit to the energies of spin orders, for the crystal as relaxed in r²SCAN+U (U = 3 eV on Cu)", "program": "The DFT code for the ground state"}, "notes": ["The remaining notes are on the crystal's structure and ground state.", "r²SCAN+U can choose the wrong magnetic order, or give one to a crystal that really has none.", "Where Cu is beyond divalent, the gap and the moments can be false: r²SCAN with a U gave both to LaCuO₃, whose films are paramagnetic metals (Wang et al., arXiv:2504.07369, 2025).", "With a U, an order of the d orbitals can distort a crystal far more than it really does."], "caution": "The crystal's structure or ground state is in some doubt; see the notes after the results.", "structure": {"cell": {"a": 6.325, "b": 6.643, "c": 7.226, "alpha": 80.1, "beta": 80.74, "gamma": 72.13}, "sites": [["Ag", "1a", 0, 0, 0], ["Ag", "2i", 0.0078, 0.241, 0.5035], ["Ag", "2i", 0.4786, 0.2862, 0.7039], ["Ag", "2i", 0.4906, 0.2144, 0.2281], ["Cu", "1c", 0, 0.5, 0], ["F", "2i", 0.0866, 0.2348, 0.8001], ["F", "2i", 0.1059, 0.268, 0.1844], ["F", "2i", 0.2979, 0.4522, 0.4693], ["F", "2i", 0.3017, 0.5086, 0.9032], ["F", "2i", 0.3076, 0.9254, 0.4868], ["F", "2i", 0.3316, 0.8756, 0.0695]], "relaxed_in": "r²SCAN+U (U = 3 eV on Cu)", "starting_structure": "a calculated one from the Alexandria database"}, "ground_state": {"method": "r²SCAN+U", "program": "dft", "energy_above_hull_meV_per_atom": 26, "magnetic_order": "ferrimagnetic", "kind_of_order_is_decided_in_this_method": false}, "notes_on_the_results": {"notes": ["The calculation in r²SCAN+U (U = 3 eV on Cu) gave no ordering temperature. The couplings were to be fitted to the energies of collinear orders. 13 runs were made, in cells of up to 40 atoms, of which 7 are left out, for moments that changed their sizes or directions. The k-meshes have 40 to 80 points. That leaves too few to fix the couplings, so there are no values. Spins that turn over or change size with their order don't follow a Heisenberg model.", "The remaining notes are on the crystal's structure and ground state.", "The crystal's relaxation moved far from the starting structure.", "The crystal's relaxation began in space group R-3 with 20 atoms in the primitive cell, and didn't keep that symmetry.", "The magnetic order is undecided, since the lowest states are too close to rank with confidence.", "The crystal has moments on Ag, which has no U, and in our tests on such compounds so narrow a gap in r²SCAN+U was typically a seventh of HSE06's."]}, "run_times": {"this_calculation": ["r²SCAN+U single point, 13 runs (spin-polarised): from 18 s (20 atoms, 80 k-points) to 91 s (40 atoms, 40 k-points) on 16 vCPUs (AMD EPYC), summing to 10 min."]}}